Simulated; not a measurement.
{"formula": "CsRb2K2P4", "space_group": "C2/m", "property": "refractive index and optical absorption", "method": {"name": "r²SCAN+rVV10 by independent particles, moved to HSE06's gap, without excitons, local fields, phonons or spin–orbit coupling", "program": "dft", "known_error": "We have no test on magnets, and in our tests on 54 other crystals with direct gaps over 1.2 eV, it missed the refractive index measured below the gap by 3% on average."}, "notes": ["In a magnet one shift for all transitions is crude, and those within an ion's own shell, which colour many such crystals, are missing. Local fields, which are strong in a molecule or a molecular ion, would lower the index most along its bonds, and can halve the birefringence.", "The onsets share the error of HSE06's gap. We have no test on such magnets, and in our tests on 44 magnetic insulators of 3d metals HSE06 missed the measured gap by 0.7 eV on average.", "The remaining notes are on the crystal's structure and ground state.", "r²SCAN+rVV10 can choose the wrong magnetic order, or give one to a crystal that really has none."], "caution": "Some of these results are doubtful; see the notes after them.", "structure": {"cell": {"a": 11.254, "b": 5.329, "c": 10.448, "beta": 117.99}, "sites": [["Cs", "2a", 0, 0, 0], ["Rb", "4i", 0.2476, 0, 0.8306], ["K", "4i", 0.1185, 0, 0.4202], ["P", "4i", 0.4086, 0, 0.3925], ["P", "4i", 0.4632, 0, 0.2177]], "relaxed_in": "r²SCAN+rVV10", "starting_structure": "a calculated one from the Open Quantum Materials Database"}, "values": {"refractive_index_at_long_wavelengths": 2.73, "electronic_permittivity": 7.43, "refractive_index_at_589_nm": 2.18, "refractive_index_at_589_nm_by_polarisation": {"nearly perpendicular to the ac plane": 2.03, "at 38° from c": 2.05, "at 11° from a": 2.42}, "birefringence_at_long_wavelengths": 0.795, "birefringence_at_589_nm": 0.396, "abbe_number": null, "onset_of_direct_absorption_at_1_per_μm_eV": 0.93, "onset_above_band_gap_eV": 0.36, "onset_of_direct_absorption_at_10_per_μm_eV": 0.93, "direct_absorption_at_589_nm_per_μm": 1.4, "efficiency_of_an_ideal_solar_cell_0.5_μm_thick_by_direct_absorption_percent": 13.8}, "ground_state": {"method": "r²SCAN+rVV10", "program": "dft", "energy_above_hull_meV_per_atom": 6, "magnetic_order": "antiferromagnetic"}, "notes_on_the_results": {"notes": ["Every transition is moved up by 0.44 eV, which makes the least direct gap 0.93 eV, as in HSE06. The band gap in HSE06 is 0.57 eV, and without phonons nothing is absorbed between the two.", "The transition across r²SCAN+rVV10's least direct gap is weak: its Kane energy 2|p|²/m is 0.06 eV, as a mean over polarisations. The first transition at that point whose mean Kane energy is 1 eV or more lies 2.36 eV higher. But absorption is strong just above that gap, so the transition across the least direct gap doesn't describe the edge.", "Up to 8 eV, the mean ε₂, smoothed by 0.1 eV, has peaks of 6.1 at 1.0 eV, 5.4 at 1.5 eV, 5.9 at 5.3 eV and 5.4 at 6.5 eV.", "Light of 589 nm lies above the direct gap, so the index there is the real part of a complex one, which we haven't tested and which can change fast with the wavelength. The mean index rises by 0.7018 from 656 to 486 nm, for an Abbe number of 1.7, which doesn't count, since the crystal absorbs at or near those wavelengths.", "Sunlight (AM1.5G) offers 63.9 mA/cm² above the band gap of 0.57 eV, of which a film 500 nm thick on a mirror, with no reflection at its front, absorbs 50.6 by direct transitions. With only the radiative loss of a perfect absorber with that gap, a film's efficiency would be 13.8%.", "The remaining notes are on the crystal's structure and ground state.", "In r²SCAN+rVV10, a gap as narrow as this crystal's is often half the real one, or less."]}, "run_times": {"this_property": ["HSE06 single point with band energies, 2 runs (18 atoms, 18 k-points, spin-polarised): 38 s (bands at 8 k-points) and 64 s (bands at 14 k-points) on 32 vCPUs (Intel Xeon).", "r²SCAN+rVV10 single point with independent-particle optics (18 atoms, 192 k-points, 96-point k-mesh for the optics, 162 bands, k·p interpolation between the k-points, spin-polarised): 2.8 min on 16 vCPUs (Intel Xeon).", "r²SCAN+rVV10 single point with independent-particle optics (18 atoms, 192 k-points, 1 k-point for the optics, 24 empty bands, spin-polarised): 36 s on 16 vCPUs (AMD EPYC).", "Together these used 1.8 vCPU-hours."]}}